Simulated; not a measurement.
{"formula": "BaYAuS3", "space_group": "Cmcm", "property": "Mössbauer parameters", "of": {"nucleus": "197Au"}, "method": {"name": "r²SCAN", "program": "dft", "known_error": "Those of linear gold(I) were 11 to 38% too small, and those of square-planar gold(III) up to 1.9 mm/s off, most of all where the measured one is near zero."}, "notes": ["Spin–orbit coupling is left out, which can move the gradients at and beside Au. In our tests it moved some heavy elements' by next to nothing, and Bi's in Bi₂Se₃ by over half.", "The remaining notes are on the crystal's structure and ground state.", "The gap in r²SCAN is typically 20 to 30% too narrow, by our tests."], "values": {"sites": {"Au": {"isomer_shift_mm_per_s": null, "quadrupole_splitting_mm_per_s": -1.62, "Vzz_1e21_V_per_m2": -14.0, "asymmetry": 0.76, "Vzz_axis": "along c"}}}, "structure": {"cell": {"a": 4.101, "b": 13.729, "c": 10.342}, "sites": [["Ba", "4c", 0, 0.2541, 0.25], ["Y", "4a", 0, 0, 0], ["Au", "4c", 0, 0.5402, 0.25], ["S", "4c", 0, 0.9248, 0.25], ["S", "8f", 0, 0.3651, 0.5484]], "relaxed_in": "r²SCAN", "starting_structure": "a calculated one from the Open Quantum Materials Database"}, "ground_state": {"method": "r²SCAN", "program": "dft", "energy_above_hull_meV_per_atom": 72, "magnetic_order": "none"}, "notes_on_the_results": {"notes": ["The parameters are for atoms at rest. Velocities are for the γ ray of 77.3 keV. The splitting has the sign of eQVzz, for the ground level's tabulated quadrupole moment Q of +547 mb (Stone, IAEA, INDC(NDS)-0833, 2021).", "At Au the isomer shift comes out as −1.20 mm/s.", "By Löwdin's projections in the DFT code, Au's d orbitals hold 9.69 electrons, and dxy + dx²−y² − (dxz + dyz)/2 − dz² is +0.03, with z along the axis of Vzz. These counts move charge from anions to cations, so they compare only between sites with like neighbours, and to about 0.03 electron. A positive imbalance makes Vzz more positive, but uneven p orbitals, which aren't counted, often outweigh it.", "The isomer shift is against a source in Pt, from the density at the nucleus by a straight line that is fitted to the measured shifts of 12 sites. It misses those by nearly a fifth of their range, so the shift isn't given as a value.", "The remaining notes are on the crystal's structure and ground state.", "The crystal's relaxation began in space group Pnma with 24 atoms in the primitive cell, and ended within 0.03 Å of the higher symmetry of space group Cmcm."]}, "run_times": {"this_property": ["r²SCAN single point with electric field gradients (12 atoms, 144 k-points): 32 s on 4 vCPUs (Intel Xeon).", "r²SCAN single point (12 atoms, 144 k-points): 39 s on 4 vCPUs (Intel Xeon).", "Together these used 4.7 vCPU-minutes."]}}